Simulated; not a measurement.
{"material": "amorphous SiO₂/largely crystalline HfO₂ with an oxide layer of 75% Y and 25% La", "family": "dipole layers between amorphous silica and largely crystalline hafnia", "design": {"dopant": "Y", "codopant": "La", "share": 25}, "added_cations_1e14_per_cm2": {"La": 1.81, "Y": 5.44}, "method": "Learned potentials made this structure. NEP89 quenched the two films, and PET-MAD relaxed them, and then, with every mass set to 25 u, melted the middle of the stack at 5000 K, held it at 3200 K for 4.5 ps, cooled it to 1400 K in 9 ps and then to 100 K, and relaxed it. r²SCAN at 500 eV (PAW, Γ point, dipole correction) then relaxed it for up to 12 steps, towards 0.12 eV/Å. Atoms tagged 0 stayed where the potentials put them, and those tagged 2 moved as one body. The undoped stacks' and crystalline oxides' values were calculated beforehand in the DFT code, with the same PAW files. A threshold shift is the vacuum step of a blank, which is the same stack with a layer of HfO₂, less this stack's.", "check_against_measurements": "This method missed its check: for six elements, differences between mean shifts were 0.32 V off, where 0.25 was allowed and predicting no change gives 0.44. That supports a large change's direction, and not its size. The other quantities are unchecked. Measured with Y alone, in other stacks: −0.14 V for 0.1 nm of its oxide, and −0.22 V for 0.7 nm (Zheng et al., IEEE Transactions on Electron Devices, 2022).", "limits": "There is no silicon channel, gate metal or fixed charge, and the layer was put at the interface by hand. The potentials have no explicit long-range electrostatics. PET-MAD's energies favour large dipoles more than r²SCAN's do, so it probably exaggerates differences between layers. The slab's free faces can set its gap. The melt's height is fixed by an assumed volume for each oxide, which the added thickness mostly repeats.", "note": "This is one small glass. Its step scatters from glass to glass by 0.6 to 1.2 V, depending on the layer, so only the mean of many is a prediction. A state's shares are as the DFT code divides it among the atoms, and another division would give other shares.", "zero_of_the_shifts": "The blank only adds HfO₂ to HfO₂, which should shift nothing, yet its vacuum step lies 0.26 ± 0.05 V from that of the stack with no layer, for an unknown cause. So the zero of these shifts is unsure by about that much, and those from the blank were mostly more negative than the measured ones.", "threshold_shift_of_all_cells_V": {"mean": -0.357, "standard_error": 0.072, "cells": 128, "mean_from_the_stack_with_no_layer": -0.092}, "r2SCAN": {"vacuum_step_hafnia_less_silica_eV": -0.769, "slab_gap_eV": 4.242, "highest_filled_state_shares": {"O": 0.95, "Si": 0.0, "Hf": 0.05, "Y": 0.0, "La": 0.0}, "lowest_empty_state_shares": {"O": 0.52, "Si": 0.05, "Hf": 0.09, "Y": 0.1, "La": 0.24}, "threshold_shift_V": -1.617, "largest_force_left_eV_per_angstrom": 0.088, "dopants": {"La": {"effective_coordination_number": 3.95, "oxygen_bond_angstrom": 2.335, "share_of_its_oxygens_on_Si": 0.7, "share_of_its_oxygens_on_Hf": 0.3}, "Y": {"effective_coordination_number": 5.07, "oxygen_bond_angstrom": 2.271, "share_of_its_oxygens_on_Si": 0.24, "share_of_its_oxygens_on_Hf": 0.76}}, "Si_O_Si_bridges": 42, "oxygens_on_one_Si": 12, "O_O_bonds": 0}, "structure_from_the_learned_potentials": {"cell_angstrom": [10.5, 10.5, 29.0], "elements": "O Si Si Si O O O Si O O O Si Si O Si O Si Si Si O Si O O Si O O O Si Si O O O O O Si O O Si O O Si O O O O Si O O Si O O O O Si O Si O O O Si Si O O Si O O O O O O O O Hf O O Hf O O O O Hf O O Hf Hf O Hf O O O Hf O Hf O O O O O Hf O Hf O O O Hf O O Hf O O Hf Hf O O Hf O O O O Hf Hf O O O O Hf O Hf O O Hf O O O Hf O O O Hf O Hf O O Hf O Y O Y O O O O La Y O Y O Y O O Y O La O", "tags": "11100011111001000110111001011001110001011000001100101011000001110010000121212211121221122211111221212111221211112122221122111122221211222222112111111111111111111111", "positions_angstrom": [[2.62, 3.658, 12.065], [3.698, 4.505, 11.181], [6.371, 7.388, 9.037], [1.159, 3.825, 5.834], [6.919, 7.622, 5.85], [6.469, 1.469, 6.071], [10.181, 4.338, 9.83], [9.237, 3.62, 10.929], [10.09, 9.913, 12.39], [7.764, 0.432, 11.202], [1.235, 8.018, 11.864], [8.874, 3.632, 6.16], [10.361, 4.846, 8.335], [0.642, 5.426, 12.54], [3.841, 4.795, 5.638], [1.033, 4.197, 7.421], [7.846, 0.888, 6.749], [8.296, 1.113, 9.803], [4.362, 9.601, 9.974], [4.77, 3.497, 5.239], [6.631, 5.36, 11.509], [9.862, 0.889, 9.796], [2.25, 10.143, 13.125], [8.081, 8.376, 6.734], [1.217, 0.791, 8.071], [8.174, 4.681, 11.618], [1.856, 8.238, 7.252], [1.424, 0.234, 16.53], [0.541, 10.469, 9.25], [8.982, 2.022, 6.453], [10.392, 9.069, 8.704], [5.312, 4.356, 11.63], [5.62, 8.597, 9.741], [6.639, 6.258, 12.793], [2.26, 1.358, 6.968], [3.602, 4.779, 7.237], [3.718, 9.927, 8.461], [8.466, 10.095, 12.489], [2.317, 4.683, 5.046], [8.143, 2.686, 10.159], [1.073, 3.902, 12.738], [7.567, 8.204, 8.293], [1.594, 2.268, 5.819], [10.159, 4.002, 5.208], [4.715, 6.122, 5.316], [6.066, 3.047, 6.122], [3.217, 6.047, 11.155], [4.789, 0.416, 10.783], [0.318, 7.854, 7.727], [0.245, 6.421, 8.501], [1.469, 10.311, 10.555], [8.157, 9.908, 6.192], [5.729, 2.437, 15.095], [4.162, 3.597, 8.18], [7.929, 0.332, 13.823], [2.83, 7.47, 11.833], [7.372, 3.883, 5.598], [3.384, 2.216, 7.78], [7.768, 0.681, 8.334], [3.17, 9.232, 7.085], [5.41, 7.195, 6.326], [3.806, 3.922, 9.69], [6.741, 6.213, 10.112], [1.185, 9.699, 12.035], [5.585, 6.609, 7.841], [2.811, 0.039, 6.192], [3.438, 8.604, 10.871], [9.612, 7.793, 6.606], [8.996, 4.578, 7.482], [4.389, 8.449, 6.394], [5.712, 3.369, 7.694], [3.327, 7.507, 13.361], [4.233, 0.066, 23.526], [1.994, 7.093, 18.092], [5.706, 0.067, 22.141], [0.375, 8.647, 18.609], [2.941, 8.824, 23.898], [8.226, 7.066, 21.946], [3.998, 1.617, 18.878], [7.317, 6.954, 18.129], [7.766, 0.111, 19.712], [8.229, 3.566, 21.948], [4.438, 5.331, 19.87], [4.234, 3.567, 23.528], [6.818, 5.32, 22.432], [4.175, 9.066, 19.207], [8.684, 6.926, 16.33], [5.701, 7.068, 22.138], [0.134, 1.816, 23.949], [0.134, 8.818, 23.951], [6.974, 3.705, 16.044], [1.831, 5.442, 20.226], [8.314, 3.205, 19.691], [8.934, 1.472, 18.871], [7.165, 3.749, 18.105], [2.98, 0.068, 21.94], [5.381, 8.816, 23.954], [9.326, 9.205, 19.72], [9.485, 3.566, 23.529], [4.674, 6.953, 18.034], [1.567, 5.321, 22.427], [1.829, 1.771, 20.356], [2.09, 4.263, 17.549], [8.581, 2.611, 15.892], [1.571, 1.819, 22.425], [0.45, 7.07, 22.136], [6.873, 8.766, 20.333], [6.821, 1.817, 22.434], [6.903, 1.827, 20.38], [4.533, 7.709, 15.615], [3.451, 9.181, 14.564], [0.633, 5.347, 18.502], [5.705, 3.568, 22.142], [10.021, 6.867, 19.205], [1.57, 8.819, 22.424], [0.454, 0.068, 22.135], [0.132, 5.318, 23.951], [5.379, 5.318, 23.954], [10.089, 3.882, 19.204], [8.211, 7.33, 19.909], [9.483, 7.068, 23.528], [8.232, 0.061, 21.948], [4.923, 4.357, 17.05], [10.436, 0.76, 16.203], [6.821, 10.344, 17.938], [2.906, 0.151, 19.752], [2.978, 3.569, 21.944], [9.488, 0.065, 23.528], [8.192, 5.32, 23.902], [8.194, 1.819, 23.903], [5.464, 8.848, 17.324], [2.938, 5.323, 23.898], [4.437, 10.22, 16.321], [7.28, 5.361, 20.23], [6.819, 8.817, 22.432], [2.974, 7.077, 21.942], [0.453, 3.57, 22.136], [2.942, 1.82, 23.897], [4.23, 7.069, 23.527], [5.382, 1.817, 23.954], [3.284, 7.181, 19.733], [1.793, 8.75, 20.258], [8.192, 8.817, 23.904], [5.971, 5.408, 18.587], [7.798, 8.651, 12.337], [4.307, 1.882, 16.734], [7.101, 8.648, 16.021], [3.445, 5.961, 16.558], [1.123, 3.47, 14.275], [7.203, 5.612, 15.699], [10.316, 3.028, 11.988], [1.855, 9.391, 15.772], [5.696, 1.164, 12.719], [3.039, 3.517, 19.727], [5.157, 9.775, 13.643], [0.275, 3.05, 16.135], [1.544, 10.343, 18.156], [6.472, 7.936, 14.057], [2.248, 1.611, 16.269], [8.933, 7.335, 14.441], [8.37, 0.133, 16.166], [10.055, 5.449, 16.717], [9.487, 6.909, 12.369], [9.675, 8.652, 17.007]]}, "structure_after_r2SCAN": {"cell_angstrom": [10.5, 10.5, 29.0], "elements": "O Si Si Si O O O Si O O O Si Si O Si O Si Si Si O Si O O Si O O O Si Si O O O O O Si O O Si O O Si O O O O Si O O Si O O O O Si O Si O O O Si Si O O Si O O O O O O O O Hf O O Hf O O O O Hf O O Hf Hf O Hf O O O Hf O Hf O O O O O Hf O Hf O O O Hf O O Hf O O Hf Hf O O Hf O O O O Hf Hf O O O O Hf O Hf O O Hf O O O Hf O O O Hf O Hf O O Hf O Y O Y O O O O La Y O Y O Y O O Y O La O", "tags": "11100011111001000110111001011001110001011000001100101011000001110010000121212211121221122211111221212111221211112122221122111122221211222222112111111111111111111111", "positions_angstrom": [[2.589, 3.669, 12.022], [3.676, 4.516, 11.158], [6.366, 7.392, 9.036], [1.159, 3.825, 5.834], [6.919, 7.622, 5.85], [6.469, 1.469, 6.071], [10.172, 4.346, 9.828], [9.214, 3.631, 10.914], [10.032, 9.868, 12.296], [7.742, 0.454, 11.153], [1.199, 8.013, 11.76], [8.874, 3.632, 6.16], [10.361, 4.846, 8.335], [0.623, 5.431, 12.444], [3.841, 4.795, 5.638], [1.033, 4.197, 7.421], [7.846, 0.888, 6.749], [8.295, 1.142, 9.782], [4.359, 9.609, 9.964], [4.77, 3.497, 5.239], [6.603, 5.359, 11.492], [9.86, 0.92, 9.777], [2.161, 10.142, 13.085], [8.081, 8.376, 6.734], [1.217, 0.791, 8.071], [8.143, 4.673, 11.613], [1.856, 8.238, 7.252], [1.307, 0.238, 16.376], [0.525, 10.48, 9.239], [8.982, 2.022, 6.453], [10.392, 9.069, 8.704], [5.288, 4.344, 11.6], [5.61, 8.596, 9.733], [6.568, 6.244, 12.775], [2.26, 1.358, 6.968], [3.602, 4.779, 7.237], [3.718, 9.927, 8.461], [8.41, 10.05, 12.392], [2.317, 4.683, 5.046], [8.129, 2.714, 10.117], [1.043, 3.913, 12.686], [7.567, 8.204, 8.293], [1.594, 2.268, 5.819], [10.159, 4.002, 5.208], [4.715, 6.122, 5.316], [6.066, 3.047, 6.122], [3.211, 6.059, 11.101], [4.772, 0.446, 10.726], [0.318, 7.854, 7.727], [0.245, 6.421, 8.501], [1.466, 10.323, 10.525], [8.157, 9.908, 6.192], [5.647, 2.433, 14.921], [4.162, 3.597, 8.18], [7.863, 0.238, 13.744], [2.792, 7.472, 11.788], [7.372, 3.883, 5.598], [3.384, 2.216, 7.78], [7.768, 0.681, 8.334], [3.17, 9.232, 7.085], [5.41, 7.195, 6.326], [3.786, 3.924, 9.676], [6.745, 6.212, 10.099], [1.134, 9.683, 11.976], [5.585, 6.609, 7.841], [2.811, 0.039, 6.192], [3.437, 8.618, 10.868], [9.612, 7.793, 6.606], [8.996, 4.578, 7.482], [4.389, 8.449, 6.394], [5.712, 3.369, 7.694], [3.219, 7.479, 13.334], [4.099, 0.088, 23.339], [1.852, 7.11, 17.917], [5.571, 0.089, 21.954], [0.259, 8.656, 18.454], [2.806, 8.846, 23.711], [8.091, 7.087, 21.76], [3.869, 1.637, 18.714], [7.146, 7.004, 17.972], [7.661, 0.134, 19.547], [8.095, 3.588, 21.761], [4.307, 5.331, 19.696], [4.099, 3.589, 23.342], [6.683, 5.341, 22.246], [4.037, 9.081, 19.04], [8.575, 6.972, 16.228], [5.566, 7.09, 21.952], [0.0, 1.838, 23.762], [-0.0, 8.84, 23.764], [6.872, 3.737, 15.875], [1.687, 5.472, 20.043], [8.18, 3.227, 19.506], [8.806, 1.489, 18.667], [7.014, 3.743, 17.927], [2.846, 0.09, 21.753], [5.247, 8.837, 23.767], [9.207, 9.208, 19.568], [9.351, 3.588, 23.342], [4.517, 6.954, 17.884], [1.433, 5.343, 22.24], [1.692, 1.79, 20.168], [1.973, 4.28, 17.39], [8.48, 2.661, 15.725], [1.436, 1.841, 22.239], [0.315, 7.092, 21.949], [6.739, 8.791, 20.146], [6.686, 1.839, 22.247], [6.787, 1.847, 20.196], [4.477, 7.738, 15.51], [3.383, 9.197, 14.495], [0.504, 5.367, 18.316], [5.571, 3.59, 21.955], [9.849, 6.874, 18.97], [1.435, 8.841, 22.238], [0.32, 0.09, 21.948], [-0.002, 5.34, 23.765], [5.244, 5.34, 23.768], [9.948, 3.887, 18.968], [8.073, 7.354, 19.737], [9.349, 7.089, 23.342], [8.097, 0.083, 21.761], [4.789, 4.38, 16.846], [10.334, 0.781, 16.022], [6.694, 10.371, 17.79], [2.772, 0.174, 19.578], [2.844, 3.591, 21.758], [9.354, 0.087, 23.341], [8.057, 5.341, 23.715], [8.06, 1.841, 23.716], [5.358, 8.848, 17.204], [2.804, 5.345, 23.711], [4.338, 10.24, 16.199], [7.15, 5.369, 20.038], [6.684, 8.839, 22.245], [2.839, 7.098, 21.756], [0.318, 3.591, 21.949], [2.807, 1.842, 23.71], [4.096, 7.091, 23.34], [5.248, 1.839, 23.768], [3.143, 7.185, 19.56], [1.661, 8.769, 20.082], [8.057, 8.838, 23.718], [5.83, 5.422, 18.404], [7.743, 8.619, 12.166], [4.207, 1.907, 16.586], [7.012, 8.665, 15.911], [3.305, 5.976, 16.366], [1.106, 3.516, 14.224], [7.101, 5.65, 15.604], [10.285, 3.019, 11.965], [1.754, 9.374, 15.67], [5.667, 1.206, 12.683], [2.901, 3.532, 19.541], [5.069, 9.792, 13.543], [0.168, 3.05, 16.033], [1.393, 10.375, 18.006], [6.422, 8.0, 13.944], [2.158, 1.598, 16.122], [8.823, 7.386, 14.343], [8.266, 0.142, 16.069], [9.966, 5.495, 16.525], [9.461, 6.923, 12.311], [9.559, 8.72, 16.856]]}, "run_times": ["melt and quench of 2 cells with the learned potential PET-MAD, 64 runs (164 atoms): 2,254 to 5,238 s each on 4 vCPUs (AMD EPYC, Intel Xeon).", "r²SCAN relaxation, 128 runs (164 atoms): 128 to 759 s each on 16 vCPUs (AMD EPYC, Intel Xeon).", "HSE06 single point, 4 runs (164 atoms): 476 to 512 s each on 16 vCPUs (AMD EPYC)."]}